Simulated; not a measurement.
{"formula": "Cs3Sn2GeBr9", "space_group": "P-3m1", "property": "effective masses", "method": {"name": "r²SCAN+rVV10 without spin–orbit coupling or phonons, as the bare bands' conductivity masses, averaged over each edge's carriers at 300 K", "program": "The DFT code and BoltzTraP2 26.3.1"}, "notes": ["A carrier's mass is the harmonic mean over directions.", "The distance to the next band is the least at one k-point, among the states within 0.1 eV of the edge.", "A density-of-states mass gives the effective density of states at 300 K, and can lie under the conductivity mass where a band isn't parabolic.", "Spin–orbit coupling on its heavy atoms can change the masses markedly.", "The remaining notes are on the crystal's structure and ground state.", "The ground state's two gaps alone don't show whether spin–orbit coupling has inverted the bands.", "With spin–orbit coupling a gap in r²SCAN+rVV10 is usually too narrow, unless the bands are inverted, so it needn't be nearer the real one than the gap without."], "caution": "Some of these results are doubtful; see the notes after them.", "values": {"electron_mass_mₑ": 0.26, "electron_masses_by_direction_mₑ": {"in the ab plane": 0.26, "along c": 0.25}, "electron_density_of_states_mass_mₑ": 0.71, "effective_density_of_conduction_states_at_300_K_per_cm3": 1.5e+19, "conduction_bottom_at": "A", "distance_to_the_next_conduction_band_eV": 0.0, "hole_mass_mₑ": 0.056, "hole_masses_by_direction_mₑ": {"in the ab plane": 0.055, "along c": 0.056}, "hole_density_of_states_mass_mₑ": 0.049, "effective_density_of_valence_states_at_300_K_per_cm3": 2.7e+17, "valence_top_at": "A", "distance_to_the_next_valence_band_eV": 2.74}, "structure": {"cell": {"a": 8.024, "c": 9.83}, "sites": [["Cs", "1a", 0, 0, 0], ["Cs", "2d", "1/3", "2/3", 0.3359], ["Sn", "2d", "1/3", "2/3", 0.8261], ["Ge", "1b", 0, 0, 0.5], ["Br", "3e", 0.5, 0, 0], ["Br", "6i", 0.1617, 0.8383, 0.6609]], "relaxed_in": "r²SCAN+rVV10", "starting_structure": "a calculated one from the Alexandria database"}, "ground_state": {"method": "r²SCAN+rVV10", "program": "dft", "energy_above_hull_meV_per_atom": 15, "magnetic_order": "none"}, "notes_on_the_results": {"notes": ["Two bands meet at the conduction bottom, to within 5 meV.", "The remaining notes are on the crystal's structure and ground state.", "In r²SCAN+rVV10, a gap as narrow as this crystal's is often half the real one, or less."], "on_the_method": {"known_error": "Spin–orbit coupling takes much of this crystal's gap, so these masses can be far off, which our tests don't cover."}}, "run_times": {"this_property": ["r²SCAN+rVV10 single point with band energies, 6 runs (15 atoms, 4×4×4 k-mesh): from 11 s (bands at 19 k-points) to 49 s (bands at 320 k-points) on 16 vCPUs (Intel Xeon), summing to 3.4 min.", "BoltzTraP2, band interpolation and Boltzmann transport (15 atoms, 4 bands, 582 irreducible k-points): 23 s on 4 vCPUs (Intel Xeon).", "Together these used 55 vCPU-minutes."]}}